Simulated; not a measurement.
{"formula": "La2AuGa7", "space_group": "P4mm", "property": "orbital make-up of the electronic states", "method": {"name": "r²SCAN, with Löwdin's projections of the states", "program": "our DFT code", "known_error": "In our tests on 61 crystals, our DFT code and VASP agreed within 0.05 eV on a centre and 1 point on a share nine times in ten, but another choice of orbitals often changes a share by 10 to 60% of itself, and typically moves a centre by 0.1 eV, or by 0.3 for an early metal's d and 0.7 for a metal's p."}, "notes": ["Our DFT code projects the states on free atoms' orbitals, made orthogonal by Löwdin's method, and our own script averages over energy, so counts and shares are approximate.", "A shell's centre is the mean energy of the middle 80% of its filled states, over all its element's atoms, and its marks are the means around their 10% and 90% points. Its count includes its share of the bonds, so a formally empty shell has one too.", "Energies are from the Fermi level, and states are counted down to −12 eV, or −17 for La 5d, Ga 4s and Ga 4p. A shell may have gaps between its marks, so its centre is a mean and needn't be a level. Weight in a distant band can pull a mark far out, and the centre too.", "Densities of states are of both spins, and are converged to about 5%, except beside narrow peaks and in dips. Those at the Fermi level are averaged over about 0.1 eV, so beside a steep edge they take in its tail.", "The rest of the states lies in shells that aren't named, such as most elements' outer s, or in no orbital, as between the atoms. Most metals' empty p shells aren't projected on, so their neighbours' counts and shares take in part of that weight.", "The d shell of La is wide enough to take in part of the neighbours' states, so its weight in the filled states and at the Fermi level can be too high.", "The f shell of La is empty in the free atom, so its count is mixed in from other states, and its weight in the filled states and at the Fermi level depends much on the projection.", "These states are calculated without spin–orbit coupling, which would split Au 5d."], "structure": {"cell": {"a": 4.426, "c": 10.451}, "sites": [["La", "1a", 0, 0, 0], ["La", "1b", 0.5, 0.5, 0.4984], ["Au", "1a", 0, 0, 0.3691], ["Ga", "1a", 0, 0, 0.6095], ["Ga", "1b", 0.5, 0.5, 0.1098], ["Ga", "1b", 0.5, 0.5, 0.8736], ["Ga", "2c", 0.5, 0, 0.243], ["Ga", "2c", 0.5, 0, 0.7443]], "relaxed_in": "r²SCAN", "starting_structure": "a calculated one from the Materials Project"}, "values": {"filled_shells": {"La 5d": {"electrons_per_atom": 2.1, "centre_eV": -2.8, "lower_mark_eV": -7.6, "upper_mark_eV": -0.6}, "La 4f": {"electrons_per_atom": 0.2, "centre_eV": -1.62, "lower_mark_eV": -5.2, "upper_mark_eV": -0.2}, "Au 5d": {"electrons_per_atom": 9.5, "centre_eV": -5.67, "lower_mark_eV": -6.8, "upper_mark_eV": -4.2}, "Ga 4s": {"electrons_per_atom": 1.0, "centre_eV": -6.85, "lower_mark_eV": -10.1, "upper_mark_eV": -2.2}, "Ga 4p": {"electrons_per_atom": 2.1, "centre_eV": -3.69, "lower_mark_eV": -8.4, "upper_mark_eV": -1.0}}, "states_at_the_fermi_level_per_eV_per_atom": 0.27, "mean_states_per_eV_per_atom_in_ranges_from_the_fermi_level": {"−1.5 to 0 eV": 0.32, "−0.3 to 0 eV": 0.24, "0 to 0.3 eV": 0.32, "0 to 1.5 eV": 0.56}, "shares_at_the_fermi_level_percent": {"Ga 4p": 46, "La 5d": 24, "Ga 4s": 14, "La 4f": 9, "Au 5d": 3, "the rest": 5}, "states_at_the_fermi_level_per_eV_per_atom_of_its_element": {"La 5d": 0.33, "La 4f": 0.12, "Au 5d": 0.067, "Ga 4s": 0.053, "Ga 4p": 0.18}}, "ground_state": {"method": "r²SCAN", "program": "our DFT code", "energy_above_hull_meV_per_atom": 0, "magnetic_order": "none"}, "notes_on_the_results": {"notes": ["Within 1.5 eV of the Fermi level the density of states, per eV and atom and averaged over about 0.1 eV, is highest (1.69) at the upper end of that range. Within 1.5 eV of the Fermi level it is lowest (0.20) at −0.10 eV."]}, "run_times": {"this_property": ["Our DFT code, r²SCAN single point with density of states (10 atoms, 256 k-points, 1,575-point k-mesh for the density of states): 40 s on 16 vCPUs (AMD EPYC)."]}}